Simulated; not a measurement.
{"formula": "CaYRu2Si2", "space_group": "P4mm", "property": "plasma frequency and Fermi velocity", "method": {"name": "r²SCAN", "program": "The DFT code and BoltzTraP2 26.3.1", "known_error": "In our tests on 28 metals, its plasma frequencies missed the measured ones by 13% in the median and were mostly too high, most of all in the magnets Fe and FeSn, at 1.7 and 2.6 times the measured."}, "notes": ["BoltzTraP2 interpolated the bands from 168 irreducible k-points. The sums over the Fermi surface are at 300 K, without spin–orbit coupling. The plasma frequency is Drude's, unscreened. All electrons are taken to have one mean free path λ, which isn't calculated. Correlations that make electrons heavier are left out."], "structure": {"cell": {"a": 4.239, "c": 6.517}, "sites": [["Ca", "1a", 0, 0, 0], ["Y", "1b", 0.5, 0.5, 0.3614], ["Ru", "2c", 0.5, 0, 0.6721], ["Si", "1a", 0, 0, 0.4945], ["Si", "1b", 0.5, 0.5, 0.8519]], "relaxed_in": "r²SCAN", "starting_structure": "a calculated one from the Open Quantum Materials Database"}, "values": {"plasma_frequency_eV": 2.84, "rms_fermi_velocity_1e5_m_per_s": 3.39, "resistivity_times_mean_free_path_1e-16_ohm_m2": 21.5, "lowest_plasma_frequency_eV": 2.17, "highest_plasma_frequency_eV": 3.12, "resistivity_times_mean_free_path_along_best_axis_1e-16_ohm_m2": 18.4, "resistivity_times_mean_free_path_along_worst_axis_1e-16_ohm_m2": 32.8}, "ground_state": {"method": "r²SCAN", "program": "dft", "energy_above_hull_meV_per_atom": 23, "magnetic_order": "none"}, "notes_on_the_results": {"notes": ["The plasma frequency is 3.12 eV in the ab plane and 2.17 along c, with a root mean square of 2.84. On their own k-mesh, these sums have 0.52 states per eV and atom at the Fermi level.", "The resistivity times λ is 18.4 × 10⁻¹⁶ Ω m² in the ab plane and 32.8 along c, with a harmonic mean of 21.5."]}, "run_times": {"this_property": ["r²SCAN single point with band energies, 2 runs (6 atoms, 384 k-points): 14 s (bands at 75 k-points) and 14 s (bands at 168 k-points) on 4 vCPUs (AMD EPYC).", "r²SCAN single point with band energies (6 atoms, 384 k-points, bands at 320 k-points): 10 s on 16 vCPUs (AMD EPYC).", "BoltzTraP2, band interpolation and Boltzmann transport, 2 runs (6 atoms, 6 bands): 3 s (75 irreducible k-points) and 4 s (168 irreducible k-points) on 4 vCPUs (AMD EPYC).", "Together these used 5.0 vCPU-minutes."]}}